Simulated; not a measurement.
{"formula": "LaZr2Ga2", "space_group": "I4/mmm", "property": "relaxed structure and formation energy", "method": {"name": "r²SCAN", "program": "dft", "known_error": "On alloys and other crystals with few anions or none in our tests, it missed measured formation enthalpies by 0.05 eV per atom and volumes by 1.5% on average. Its competing phases and elements may have used any of our builds. Put on one zero, their energies agreed within 0.13 meV per atom in nine of ten, but about one magnetic run in fifty ended in another state."}, "notes": ["A learned potential took the relaxation's first steps, and DFT finished it. No distortion of lower symmetry was looked for, except any that an order of spins or orbitals brings, so the crystal may be unstable against one.", "The hull is built from a list of measured and predicted phases of these elements, in the same method. Most of those were relaxed by a learned potential and then loosely by DFT, which in a few left the potential's cell as it was.", "In our tests the cohesive energies of 22 transition metals missed by 0.4 eV per atom on average, and a compound carries its elements' errors in proportion.", "The states at the Fermi level are averaged over about 0.1 eV.", "Our list of phases has no other structure of this formula, so none was compared.", "r²SCAN can give a metal moments that are too large, or that the real one lacks, and can choose the wrong order."], "caution": "Some of these results are doubtful; see the notes after them.", "values": {"formation_energy_eV_per_atom": -0.494, "energy_above_hull_meV_per_atom": 114, "cohesive_energy_eV_per_atom": 4.69, "band_gap_eV": 0.0, "states_at_fermi_level_per_eV_per_atom": 0.74, "unenhanced_sommerfeld_coefficient_mJ_per_K2_per_mol_of_atoms": 1.76, "density_g_per_cm3": 6.38, "volume_Å3_per_atom": 23.99, "magnetic_order": "ferromagnetic", "kind_of_order_is_decided_in_this_method": false, "net_moment_μB_per_formula_unit": 1.85, "dimensions_of_bonding": 3, "is_polar": false, "nearest_neighbours_Å": {"Ga–Ga": 2.54, "Zr–Ga": 2.88, "La–Ga": 3.34}, "neighbours": {"La": "8 Ga at 3.34 Å and 8 Zr at 3.83 Å", "Zr": "4 Ga at 2.88 Å, 4 Zr at 3.09 Å and 4 La at 3.83 Å", "Ga": "1 Ga at 2.54 Å, 4 Zr at 2.88 Å and 4 La at 3.34 Å"}, "lowest_mixture_of_other_formulas": [{"formula": "Zr3Ga2", "space_group": "P4/mbm", "share_of_atoms": 0.6, "formation_energy_eV_per_atom": -0.619, "structure_is_from": "the Materials Project"}, {"formula": "La5Ga3", "space_group": "P4/ncc", "share_of_atoms": 0.32, "formation_energy_eV_per_atom": -0.557, "structure_is_from": "the Materials Project"}, {"formula": "ZrGa", "space_group": "I4_1/amd", "share_of_atoms": 0.08, "formation_energy_eV_per_atom": -0.724, "structure_is_from": "the Materials Project"}], "energy_above_that_mixture_meV_per_atom": 114}, "structure": {"cell": {"a": 4.37, "c": 12.563}, "sites": [["La", "2a", 0, 0, 0], ["Zr", "4d", 0, 0.5, 0.25], ["Ga", "4e", 0, 0, 0.3987]], "relaxed_in": "r²SCAN", "before_relaxation": {"source": "a calculated one from the Alexandria database", "space_group": "I4/mmm", "cell": {"a": 4.338, "c": 12.662}, "sites": [["La", "2a", 0, 0, 0], ["Zr", "4d", 0, 0.5, 0.25], ["Ga", "4e", 0, 0, 0.3991]]}}, "notes_on_the_results": {"notes": ["The formation energy is relative to double hcp La, ω-Zr (lower in r²SCAN than its usual form) and α-Ga.", "The magnetic order is undecided, since the lowest states are too close to rank with confidence."]}, "run_times": {"relaxation_and_ground_state": ["The learned potential PET-MAD, first guess at the structure, which DFT may not use (5 atoms): 9 s on 4 vCPUs (Intel Xeon).", "r²SCAN single point, 12 runs: from 6 s (5 atoms, 256 k-points, light settings) to 23 s (20 atoms, 64 k-points, spin-polarised, light settings) on 4 vCPUs (AMD EPYC), summing to 2.8 min.", "r²SCAN single point, 4 runs (spin-polarised): from 10 s (10 atoms, 144 k-points, light settings) to 34 s (20 atoms, 256 k-points) on 16 vCPUs (AMD EPYC), summing to 77 s.", "r²SCAN relaxation (5 atoms, 288 k-points, spin-polarised, 5 steps): 21 s on 4 vCPUs (AMD EPYC).", "r²SCAN relaxation, 2 runs (spin-polarised): 19 s (10 atoms, 512 k-points, 4 steps) and 30 s (20 atoms, 81 k-points, 6 steps) on 16 vCPUs (AMD EPYC).", "r²SCAN single point (5 atoms, 256 k-points, spin-polarised, light settings): 34 s on 4 vCPUs (AMD EPYC).", "r²SCAN single point with band energies (5 atoms, 1,024 k-points, bands at 172 k-points, spin-polarised): 12 s on 16 vCPUs (AMD EPYC).", "Together these used 52 vCPU-minutes."]}}